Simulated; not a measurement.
{"formula": "WO3", "space_group": "Pbcm", "property": "surface energy and band edges", "of": {"face": "(1 0 0)", "termination": "half a plane of O, with W at 1.75 Å beneath it as cut"}, "method": {"name": "r²SCAN on a slab, with HSE06 for the band edges that are marked so", "program": "dft", "known_error": "In our tests on ten faces, ionisation energies were on average 0.4 eV off in HSE06 and 0.8 in r²SCAN, and up to 1.1 and 1.7 too low (MgO), and seven faces' affinities 0.3 and 0.4 eV off on average, and up to 0.9 and 1.2; the surface energy is untested."}, "notes": ["The band edges are the crystal's own, and leave out the face's states in the gap.", "The cut leaves half of one plane on each side, and a face that ends in a whole plane can have very different values.", "The cut breaks 7.0 W–O (2.16 Å) bonds per nm², for the two new faces together.", "The slab is bare and stoichiometric. A learned potential (PET-OMat) chose its cut and starting positions, from which r²SCAN relaxed it, with its middle held. A reconstruction may have been missed.", "The values leave out spin–orbit coupling.", "The remaining notes are on the crystal's structure and ground state.", "The gap in r²SCAN is typically 20 to 30% too narrow, by our tests."], "caution": "Some of these results are doubtful; see the notes after them.", "values": {"surface_energy_J_per_m2": null, "ionisation_energy_eV": 7.99, "electron_affinity_eV": 6.28, "ionisation_energy_hse06_eV": 8.73, "electron_affinity_hse06_eV": 6.15, "gap_at_face_eV": 1.45, "empty_surface_states_below_conduction_bottom_eV": 0.25, "tensile_surface_stress_averaged_over_directions_N_per_m": 2.9, "outer_atoms_move_out_from_slab_middle_A": {"O": 0.13}}, "measured": ["Measured on WO3 (P21/c): electron affinity 6.4 eV."], "structure": {"cell": {"a": 3.907, "b": 7.673, "c": 7.45}, "sites": [["W", "4d", 0.0608, 0.0298, 0.25], ["O", "4a", 0, 0, 0], ["O", "4d", 0.0076, 0.2598, 0.25], ["O", "4d", 0.4906, 0.5132, 0.25]], "relaxed_in": "r²SCAN", "starting_structure": "a calculated one from the Materials Project", "slab": {"atoms": 80, "thickness_A": 19.5, "surface_cell": {"a": 7.45, "b": 7.67, "gamma": 90.0}}}, "ground_state": {"method": "r²SCAN", "program": "dft", "energy_above_hull_meV_per_atom": 0, "magnetic_order": "none"}, "notes_on_the_results": {"notes": ["Relaxed in a learned potential, the crystal would itself distort in this face's cell. That may have lowered the surface energy by up to 0.11 J/m², so it isn't given as a value. The slab's free planes may have distorted too, so its other values are less sure.", "The surface stress isn't converged with thickness: a thinner slab gives 2.2 N/m."]}, "run_times": {"this_property": ["The learned potential PET-OMat, first guess at the structure, which DFT may not use (16 atoms): 7 s on 4 vCPUs (AMD EPYC).", "The learned potential PET-OMat, screening and relaxations of candidate slabs, 3 runs (at most 128 atoms): from 2.1 min (1 face) to 13 min (12 faces) on 16 vCPUs (Intel Xeon), summing to 23 min.", "r²SCAN relaxation in a fixed cell, 5 runs (cell with vacuum): from 21 s (32 atoms, 15 k-points, 8 steps) to 1.9 min (96 atoms, 6 k-points, 8 steps) on 16 vCPUs (Intel Xeon), summing to 3.8 min.", "r²SCAN single point, 6 runs: from 4 s (16 atoms, 63 k-points) to 18 s (32 atoms, 18 k-points, cell with vacuum) on 4 vCPUs (AMD EPYC), summing to 61 s.", "r²SCAN single point, 3 runs (9 k-points, cell with vacuum): from 12 s (80 atoms) to 80 s (96 atoms) on 16 vCPUs, summing to 1.8 min.", "r²SCAN single point with band energies, 2 runs (9 k-points, bands at 16 k-points, cell with vacuum): 56 s (80 atoms) and 78 s (96 atoms) on 16 vCPUs.", "r²SCAN single point with band energies, 2 runs (16 atoms, bands at 1 k-point): 5 s (54 k-points) and 5 s (32 k-points) on 4 vCPUs (AMD EPYC).", "HSE06 single point with band energies (16 atoms, 54 k-points, bands at 1 k-point): 23 s on 16 vCPUs (Intel Xeon).", "HSE06 single point (48 atoms, 4 k-points, cell with vacuum): 55 s on 16 vCPUs (Intel Xeon).", "Together these used 8.7 vCPU-hours.", "These runs were for 3 cuts of its faces together."]}}